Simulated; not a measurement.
{"formula": "KPb2LaCl8", "space_group": "Pmmm", "property": "effective masses", "method": {"name": "r²SCAN+rVV10 without spin–orbit coupling or phonons, as the bare bands' conductivity masses, averaged over each edge's carriers at 300 K", "program": "The DFT code and BoltzTraP2 26.3.1", "known_error": "Without spin–orbit coupling, masses in compounds of Tl, Pb, Bi, Po or At can be far off, and in our tests on two lead chalcogenides were about four times the measured ones or more."}, "notes": ["A carrier's mass is the harmonic mean over directions.", "The distance to the next band is the least at one k-point, among the states within 0.1 eV of the edge.", "Spin–orbit coupling on its heavy atoms can change the masses markedly.", "Coordinates of k are in the reciprocal axes of the conventional cell.", "The remaining notes are on the crystal's structure and ground state.", "Without spin–orbit coupling, the gap in r²SCAN+rVV10 of a halide of Tl or Pb is typically about 10% too narrow.", "With spin–orbit coupling a gap in r²SCAN+rVV10 is usually too narrow, so it needn't be nearer the real one than the gap without."], "caution": "The crystal's structure or ground state is in some doubt; see the notes after the results.", "structure": {"cell": {"a": 4.95, "b": 7.017, "c": 9.814}, "sites": [["K", "1a", 0, 0, 0], ["Pb", "2t", 0.5, 0.5, 0.2339], ["La", "1c", 0, 0, 0.5], ["Cl", "2o", 0.5, 0.2618, 0], ["Cl", "2p", 0.5, 0.2335, 0.5], ["Cl", "4u", 0, 0.2516, 0.2666]], "relaxed_in": "r²SCAN+rVV10", "starting_structure": "a calculated one from the Alexandria database"}, "values": {"electron_mass_mₑ": 0.52, "electron_masses_by_direction_mₑ": {"along c": 0.4, "along a": 0.43, "along b": 1.0}, "electron_density_of_states_mass_mₑ": 0.54, "effective_density_of_conduction_states_at_300_K_per_cm3": 1e+19, "conduction_bottom_at": "zone-boundary point k = (0, 0.5, 0)", "distance_to_the_next_conduction_band_eV": 0.25, "hole_mass_mₑ": 1.6, "hole_masses_by_direction_mₑ": {"along b": 1.4, "along a": 1.5, "along c": 1.9}, "hole_density_of_states_mass_mₑ": 1.8, "effective_density_of_valence_states_at_300_K_per_cm3": 6.1e+19, "valence_top_at": "zone-boundary point k = (0, 0.5, 0)", "distance_to_the_next_valence_band_eV": 0.2}, "ground_state": {"method": "r²SCAN+rVV10", "program": "dft", "energy_above_hull_meV_per_atom": 47, "magnetic_order": "none"}, "notes_on_the_results": {"notes": ["The remaining notes are on the crystal's structure and ground state.", "The crystal's relaxation moved far from the starting structure.", "The crystal's relaxation began in space group P2/m with 12 atoms in the primitive cell, and ended within 0.03 Å of the higher symmetry of space group Pmmm."]}, "run_times": {"this_property": ["r²SCAN+rVV10 single point with band energies, 6 runs (12 atoms, 36 k-points): from 6 s (bands at 36 k-points) to 16 s (bands at 204 k-points) on 16 vCPUs, summing to 60 s.", "BoltzTraP2, band interpolation and Boltzmann transport (12 atoms, 12 bands, 512 irreducible k-points): 22 s on 4 vCPUs (AMD EPYC).", "Together these used 17 vCPU-minutes."]}}